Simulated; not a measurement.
{"subject": "A step of wet etching: the Si–Si bond of SiF₃–SiH(SiH₃)₂, attacked in water by water, with 3 further water molecules", "context": "The cluster is a free molecule that stands for one site of silicon, with no lattice to hold it. The etchant is met in rinses and every aqueous bath. Clusters and etchants are crossed systematically, so this needn't be a workable etch, and one step's rate isn't a film's etch rate.", "cluster_smiles": "F[Si:1](F)(F)[SiH:2]([SiH3])[SiH3]", "etchant_smiles": "[OH2:3]", "numbered_atoms": "1 is the centre, 2 leaves it, and 3 or an atom like it attacks. Protons on N, O, S and halogens are free to move, so the names are of the starting forms.", "total_charge": 0, "method": {"search": "A learned potential (OrbMol-v2), with a correction for the solvent that we fitted to DFT, searched at random for the complexes, intermediates and saddles, with protons passing directly or by way of the other molecules. It kept only paths on which the named etchant breaks the named bond, though a water may bind the centre too, and which leave the cluster's other bonds whole. So an attack by another of the molecules, on another bond or on a capping group may be faster. Most of that search ran on a quicker network that we taught to copy the potential, which then refined the lowest. All structures are closed shells, so no path by way of radicals, or of the solid's own electrons and holes, was searched.", "structures_and_vibrations": "B3LYP-D4 in PySCF, in a C-PCM continuum of water with SMD's radii (but at least 2 Å for metals), then converged the lowest candidates, followed each saddle downhill to both its ends by relaxations in short steps, and gave the vibrations, by differences of its forces. Its basis is def2-SVP on H to F, and def2-TZVP on heavier atoms without the main groups' f functions, with diffuse functions on N, chalcogens and halogens. Every structure, vibration and energy here is from DFT or beyond. ", "energies": "Final energies are single points by PySCF, in the def2-TZVPD basis with density fitting, in SMD's continuum of water at 25 °C, with SMD18's radii for Br and I and at least 2 Å for each metal. Elements past Kr have def2's scalar-relativistic core potentials, and there is no other relativity, no spin–orbit coupling and no counterpoise correction. The second continuum is C-PCM, with 1.2 times the van der Waals radii (1.32 Å for H, and at least 2.4 Å for metals) and no surface tensions. The values in a vacuum are on the same structures. There most ions with two or more negative charges don't bind their last electrons, which only the basis holds in. CCSD(T) is a composite estimate of its basis limit in a vacuum, with ωB97M-V's solvation energy added: Hartree–Fock in quadruple zeta, MP2's correlation extrapolated from triple and quadruple zeta (both by PySCF), and Psi4's DLPNO-CCSD(T) less its local MP2 in triple zeta, with its normal cut-offs, but for a tight one on pairs and looser ones on triples. The bases are jun-cc-pV(n+d)Z for H, B to F and Al to Cl, cc-pwCVnZ for the d block, and aug-cc-pwCVnZ less its highest diffuse shell for the heavier p block, with core potentials from Cu on. The d block's outer cores and the heavier p block's d shells are correlated, and other cores are frozen. On 14 small reactions of ours, the local approximation was 0.014 eV (0.6% of their mean size) from canonical CCSD(T) on average, and at most 0.04 eV (3%), and bound every complex a little too weakly.", "charges_and_bond_orders": "Charges, Wiberg's bond orders (both in intrinsic atomic orbitals) and frontier levels are ωB97M-V's in SMD. Atoms are numbered by their lines in that point's own structure, and angles are in degrees.", "free_energies": "A free energy adds to each method's energy the zero-point and thermal terms of a rigid rotor and harmonic oscillator, with Grimme's free-rotor entropy for soft modes, at 1 mol/L. Each state is the lowest arrangement that was found for it, with no symmetry number or entropy of conformers, so values are for one bond. Changes of conformer and of hydrogen bonds, the moves of protons away from an intermediate's centre or within the reactants' and products' complexes, and a metal's uptake of water are all taken to be fast.", "barriers_and_rates": "The barrier is the largest rise in free energy along the path, from the separate reactants, their complex, or any intermediate that is reached before that rise's top. B3LYP-D4, with estimated thermal terms, judges which minima off the path are so reached. But where such a minimum seemed deep enough to raise the barrier, and its way in lay within about 30 kJ/mol of that top, ωB97M-V at 25 °C settles it for all methods. Every method's barrier is along the path that is lowest by ωB97M-V, which needn't be its own lowest. Rates are Eyring's, with no tunnelling or recrossing. The continuum is that of pure water at 25 °C at every temperature, which is a rough stand-in for a hot or concentrated bath, and its own entropy is counted in the energy. Bringing molecules together costs a gas's entropy here, so a barrier from the separate reactants probably grows too fast with temperature, by roughly 15 kJ/mol in 100 K, and these rates give no reliable activation energy."}, "known_errors": "These calculations missed their check against measurements, in every method. On 31 measured rates of molecules in water, ωB97M-V's barriers are 13 kJ/mol (17%) off on average, which is over a hundredfold in rate. It orders 49 of 53 clearly different pairs of molecules' rates rightly, but its differences are about as far off as the measured ones are large. Against 19 etch rates of Si, Ge and their compounds, each taken as one site's barrier, it's 27 kJ/mol (30%) off, and orders only 16 of 21 clear pairs rightly, so it doesn't predict selectivities. Its 22 activation energies are 30 kJ/mol (51%) too low on average. No molecule tested an oxidation, fluoride's attack on Si, or any bond of Si or Ge but Si–O, and nothing tested HfO₂, ZrO₂, a low-k film or any III–V compound but AlN. For Si–Si and Si–H bonds, ωB97M-V's barriers are 4 kJ/mol (5%) off on average against five etch rates of silicon, in baths with no oxidant. In our own tests, three new searches in place of the one, with an earlier and less thorough way of following them up, moved 102 barriers by 4 kJ/mol (6%) on average, 13 of them by over 10, and by at most 26. Converging and vibrating the structures again in a triple-zeta basis on every atom moved 21 smaller cases' barriers by 1.2 kJ/mol (1.4%) on average, and by at most 4. The forces leave out the grid's response. Adding it, on a finer grid, moved 34 structures' free energies by 0.3 kJ/mol on average (0.4% of a typical barrier), and by at most 3.", "separate_reactants": {"about": "The zero of every level is the cluster alone at 1 mol/L, and the etchant together with its waters at 13.8 mol/L, which is pure water's 55.3 shared among such clusters, each in the continuum.", "cluster": {"centre": "Si2", "centre's_charge": 1.71, "centre's_neighbours": [{"atoms": "Si2–Si5", "group": "SiH(Si)(Si), which leaves", "length_ang": 2.321, "bond_order": 0.93, "charge": -0.08}, {"atoms": "Si2–F1", "group": "F", "length_ang": 1.605, "bond_order": 0.64, "charge": -0.58, "hydrogen_bonds_accepted": 0, "angle_from_the_leaving_atom": 113}, {"atoms": "Si2–F3", "group": "F", "length_ang": 1.605, "bond_order": 0.65, "charge": -0.57, "hydrogen_bonds_accepted": 0, "angle_from_the_leaving_atom": 114}, {"atoms": "Si2–F4", "group": "F", "length_ang": 1.605, "bond_order": 0.65, "charge": -0.57, "hydrogen_bonds_accepted": 0, "angle_from_the_leaving_atom": 114}], "highest_filled_eV": -10.146, "lowest_empty_eV": 0.851}, "etchant_with_its_waters": {"molecules": "4 H₂O", "highest_filled_eV": -11.552}}, "mechanism": "associative: the centre takes a new group, and the bond breaks afterwards", "lowest_path_found": [{"point": "the reactants' complex", "molecules": "Si₄H₇F₃ + 4 H₂O", "free_energy_at_25_C_kJ_per_mol": {"ωB97M-V": 19.2, "PBE0-D3(BJ)": 23.8, "r²SCAN-D4": 19.1, "LC-ωPBE-D3(BJ)": 22.2, "ωB97M-V in C-PCM": 22.8}, "energy_without_thermal_terms_by_ωB97M-V_kJ_per_mol": -28.0, "centre": "Si2", "centre's_charge": 1.69, "centre's_neighbours": [{"atoms": "Si2–Si5", "group": "SiH(Si)(Si), which leaves", "length_ang": 2.321, "bond_order": 0.93, "charge": -0.06}, {"atoms": "Si2–F1", "group": "F", "length_ang": 1.606, "bond_order": 0.64, "charge": -0.57, "hydrogen_bonds_accepted": 0, "angle_from_the_leaving_atom": 119}, {"atoms": "Si2–F3", "group": "F", "length_ang": 1.62, "bond_order": 0.62, "charge": -0.59, "hydrogen_bonds_accepted": 0, "angle_from_the_leaving_atom": 108}, {"atoms": "Si2–F4", "group": "F", "length_ang": 1.606, "bond_order": 0.64, "charge": -0.58, "hydrogen_bonds_accepted": 0, "angle_from_the_leaving_atom": 117}]}, {"point": "saddle 1", "what": "Between the two ends of its descents, Si2–O9 forms.", "unstable_mode_per_cm": "133i", "that_mode_mostly_changes": ["Si2–O9"], "free_energy_at_25_C_kJ_per_mol": {"ωB97M-V": 24.8, "PBE0-D3(BJ)": 27.0, "r²SCAN-D4": 22.9, "LC-ωPBE-D3(BJ)": 26.7, "ωB97M-V in C-PCM": 30.1}, "energy_without_thermal_terms_by_ωB97M-V_kJ_per_mol": -25.8, "centre": "Si2", "centre's_charge": 1.67, "centre's_neighbours": [{"atoms": "Si2–Si5", "group": "SiH(Si)(Si), which leaves", "length_ang": 2.329, "bond_order": 0.92, "charge": -0.06}, {"atoms": "Si2–F1", "group": "F", "length_ang": 1.616, "bond_order": 0.63, "charge": -0.58, "hydrogen_bonds_accepted": 0, "angle_from_the_leaving_atom": 122}, {"atoms": "Si2–F3", "group": "F", "length_ang": 1.615, "bond_order": 0.63, "charge": -0.58, "hydrogen_bonds_accepted": 0, "angle_from_the_leaving_atom": 122}, {"atoms": "Si2–F4", "group": "F", "length_ang": 1.649, "bond_order": 0.57, "charge": -0.61, "hydrogen_bonds_accepted": 0, "angle_from_the_leaving_atom": 99}, {"atoms": "Si2–O9", "group": "OH₂", "length_ang": 2.259, "bond_order": 0.22, "charge": -0.71, "hydrogen_bonds_accepted": 1, "angle_from_the_leaving_atom": 87}]}, {"point": "intermediate 1", "what": "an adduct", "molecules": "Si₄H₉OF₃ + 3 H₂O", "free_energy_at_25_C_kJ_per_mol": {"ωB97M-V": 10.3, "PBE0-D3(BJ)": 9.9, "r²SCAN-D4": 3.3, "LC-ωPBE-D3(BJ)": 6.6, "ωB97M-V in C-PCM": 20.5}, "energy_without_thermal_terms_by_ωB97M-V_kJ_per_mol": -38.4, "centre": "Si2", "centre's_charge": 1.68, "centre's_neighbours": [{"atoms": "Si2–Si5", "group": "SiH(Si)(Si), which leaves", "length_ang": 2.338, "bond_order": 0.88, "charge": -0.09}, {"atoms": "Si2–F1", "group": "F", "length_ang": 1.723, "bond_order": 0.47, "charge": -0.63, "hydrogen_bonds_accepted": 1, "angle_from_the_leaving_atom": 92}, {"atoms": "Si2–F3", "group": "F", "length_ang": 1.699, "bond_order": 0.51, "charge": -0.65, "hydrogen_bonds_accepted": 0, "angle_from_the_leaving_atom": 93}, {"atoms": "Si2–F4", "group": "F", "length_ang": 1.639, "bond_order": 0.61, "charge": -0.59, "hydrogen_bonds_accepted": 0, "angle_from_the_leaving_atom": 126}, {"atoms": "Si2–O9", "group": "OH₂", "length_ang": 1.739, "bond_order": 0.56, "charge": -0.73, "hydrogen_bonds_accepted": 0, "angle_from_the_leaving_atom": 119}], "imaginary_modes_counted_as_real_per_cm": ["20i"]}, {"point": "saddle 2", "what": "Between the two ends of its descents, Si2–O11 forms.", "unstable_mode_per_cm": "65i", "that_mode_mostly_changes": ["Si2–O11"], "free_energy_at_25_C_kJ_per_mol": {"ωB97M-V": 36.6, "PBE0-D3(BJ)": 45.9, "r²SCAN-D4": 37.5, "LC-ωPBE-D3(BJ)": 39.8, "ωB97M-V in C-PCM": 43.2}, "energy_without_thermal_terms_by_ωB97M-V_kJ_per_mol": -17.6, "centre": "Si2", "centre's_charge": 1.65, "centre's_neighbours": [{"atoms": "Si2–Si5", "group": "SiH(Si)(Si), which leaves", "length_ang": 2.348, "bond_order": 0.88, "charge": -0.06}, {"atoms": "Si2–F1", "group": "F", "length_ang": 1.676, "bond_order": 0.54, "charge": -0.62, "hydrogen_bonds_accepted": 0, "angle_from_the_leaving_atom": 94}, {"atoms": "Si2–F3", "group": "F", "length_ang": 1.646, "bond_order": 0.59, "charge": -0.6, "hydrogen_bonds_accepted": 0, "angle_from_the_leaving_atom": 153}, {"atoms": "Si2–F4", "group": "F", "length_ang": 1.646, "bond_order": 0.57, "charge": -0.61, "hydrogen_bonds_accepted": 0, "angle_from_the_leaving_atom": 106}, {"atoms": "Si2–O8", "group": "OH₂", "length_ang": 1.978, "bond_order": 0.36, "charge": -0.71, "hydrogen_bonds_accepted": 0, "angle_from_the_leaving_atom": 88}, {"atoms": "Si2–O11", "group": "OH₂", "length_ang": 2.584, "bond_order": 0.12, "charge": -0.77, "hydrogen_bonds_accepted": 0, "angle_from_the_leaving_atom": 81}]}, {"point": "intermediate 2", "what": "an adduct", "molecules": "Si₄H₁₁O₂F₃ + 2 H₂O", "free_energy_at_25_C_kJ_per_mol": {"ωB97M-V": 23.3, "PBE0-D3(BJ)": 32.9, "r²SCAN-D4": 22.8, "LC-ωPBE-D3(BJ)": 24.9, "ωB97M-V in C-PCM": 32.7}, "energy_without_thermal_terms_by_ωB97M-V_kJ_per_mol": -36.1, "centre": "Si2", "centre's_charge": 1.67, "centre's_neighbours": [{"atoms": "Si2–Si5", "group": "SiH(Si)(Si), which leaves", "length_ang": 2.377, "bond_order": 0.82, "charge": -0.08}, {"atoms": "Si2–F1", "group": "F", "length_ang": 1.678, "bond_order": 0.53, "charge": -0.63, "hydrogen_bonds_accepted": 0, "angle_from_the_leaving_atom": 98}, {"atoms": "Si2–F3", "group": "F", "length_ang": 1.686, "bond_order": 0.51, "charge": -0.64, "hydrogen_bonds_accepted": 0, "angle_from_the_leaving_atom": 95}, {"atoms": "Si2–F4", "group": "F", "length_ang": 1.693, "bond_order": 0.51, "charge": -0.64, "hydrogen_bonds_accepted": 0, "angle_from_the_leaving_atom": 96}, {"atoms": "Si2–O8", "group": "OH₂", "length_ang": 1.91, "bond_order": 0.4, "charge": -0.69, "hydrogen_bonds_accepted": 0, "angle_from_the_leaving_atom": 174}, {"atoms": "Si2–O11", "group": "OH₂", "length_ang": 1.973, "bond_order": 0.35, "charge": -0.7, "hydrogen_bonds_accepted": 0, "angle_from_the_leaving_atom": 88}]}, {"point": "saddle 3", "what": "Between the two ends of its descents, Si2–O11 breaks and H25 moves from O8 to O10.", "unstable_mode_per_cm": "63i", "that_mode_mostly_changes": ["Si2–O11"], "free_energy_at_25_C_kJ_per_mol": {"ωB97M-V": 35.4, "PBE0-D3(BJ)": 42.9, "r²SCAN-D4": 33.1, "LC-ωPBE-D3(BJ)": 37.2, "ωB97M-V in C-PCM": 44.7}, "energy_without_thermal_terms_by_ωB97M-V_kJ_per_mol": -18.8, "centre": "Si2", "centre's_charge": 1.67, "centre's_neighbours": [{"atoms": "Si2–Si5", "group": "SiH(Si)(Si), which leaves", "length_ang": 2.35, "bond_order": 0.87, "charge": -0.06}, {"atoms": "Si2–F1", "group": "F", "length_ang": 1.646, "bond_order": 0.58, "charge": -0.61, "hydrogen_bonds_accepted": 0, "angle_from_the_leaving_atom": 108}, {"atoms": "Si2–F3", "group": "F", "length_ang": 1.694, "bond_order": 0.51, "charge": -0.64, "hydrogen_bonds_accepted": 0, "angle_from_the_leaving_atom": 93}, {"atoms": "Si2–F4", "group": "F", "length_ang": 1.69, "bond_order": 0.51, "charge": -0.63, "hydrogen_bonds_accepted": 0, "angle_from_the_leaving_atom": 92}, {"atoms": "Si2–O8", "group": "OH₂", "length_ang": 1.797, "bond_order": 0.51, "charge": -0.69, "hydrogen_bonds_accepted": 0, "angle_from_the_leaving_atom": 151}, {"atoms": "Si2–O11", "group": "OH₂", "length_ang": 2.777, "bond_order": 0.08, "charge": -0.79, "hydrogen_bonds_accepted": 0, "angle_from_the_leaving_atom": 78}], "other_changing_bonds": [{"atoms": "O8–H25", "length_ang": 1.059, "bond_order": 0.58}, {"atoms": "O10–H25", "length_ang": 1.435, "bond_order": 0.24}]}, {"point": "intermediate 3", "what": "an adduct", "molecules": "Si₄H₈OF₃⁻ + H₃O⁺ + 2 H₂O", "free_energy_at_25_C_kJ_per_mol": {"ωB97M-V": 8.2, "PBE0-D3(BJ)": 6.5, "r²SCAN-D4": 1.5, "LC-ωPBE-D3(BJ)": 4.6, "ωB97M-V in C-PCM": 21.6}, "energy_without_thermal_terms_by_ωB97M-V_kJ_per_mol": -45.2, "centre": "Si2", "centre's_charge": 1.68, "centre's_neighbours": [{"atoms": "Si2–Si5", "group": "SiH(Si)(Si), which leaves", "length_ang": 2.344, "bond_order": 0.86, "charge": -0.09}, {"atoms": "Si2–F1", "group": "F", "length_ang": 1.645, "bond_order": 0.59, "charge": -0.6, "hydrogen_bonds_accepted": 0, "angle_from_the_leaving_atom": 122}, {"atoms": "Si2–F3", "group": "F", "length_ang": 1.743, "bond_order": 0.45, "charge": -0.63, "hydrogen_bonds_accepted": 1, "angle_from_the_leaving_atom": 89}, {"atoms": "Si2–F4", "group": "F", "length_ang": 1.718, "bond_order": 0.49, "charge": -0.65, "hydrogen_bonds_accepted": 0, "angle_from_the_leaving_atom": 92}, {"atoms": "Si2–O9", "group": "OH", "length_ang": 1.695, "bond_order": 0.66, "charge": -0.85, "hydrogen_bonds_accepted": 1, "angle_from_the_leaving_atom": 123}], "imaginary_modes_counted_as_real_per_cm": ["22i"]}, {"point": "saddle 4", "what": "Between the two ends of its descents, Si2–Si5 breaks, H22 moves from O9 to Si5 and H24 moves from O10 to O9.", "unstable_mode_per_cm": "133i", "that_mode_mostly_changes": ["Si2–Si5", "Si5–H22"], "free_energy_at_25_C_kJ_per_mol": {"ωB97M-V": 75.6, "PBE0-D3(BJ)": 74.2, "r²SCAN-D4": 69.0, "LC-ωPBE-D3(BJ)": 92.8, "ωB97M-V in C-PCM": 94.6}, "energy_without_thermal_terms_by_ωB97M-V_kJ_per_mol": 28.9, "centre": "Si2", "centre's_charge": 2.06, "centre's_neighbours": [{"atoms": "Si2–Si5", "group": "SiH(Si)(Si), which leaves", "length_ang": 3.254, "bond_order": 0.17, "charge": -0.42}, {"atoms": "Si2–F1", "group": "F", "length_ang": 1.604, "bond_order": 0.63, "charge": -0.58, "hydrogen_bonds_accepted": 0, "angle_from_the_leaving_atom": 176}, {"atoms": "Si2–F3", "group": "F", "length_ang": 1.591, "bond_order": 0.66, "charge": -0.56, "hydrogen_bonds_accepted": 0, "angle_from_the_leaving_atom": 81}, {"atoms": "Si2–F4", "group": "F", "length_ang": 1.592, "bond_order": 0.65, "charge": -0.56, "hydrogen_bonds_accepted": 0, "angle_from_the_leaving_atom": 79}, {"atoms": "Si2–O9", "group": "OH", "length_ang": 1.626, "bond_order": 0.76, "charge": -0.88, "hydrogen_bonds_accepted": 1, "angle_from_the_leaving_atom": 75}], "other_changing_bonds": [{"atoms": "Si5–H22", "length_ang": 2.453, "bond_order": 0.09}], "other_imaginary_modes_counted_as_real_per_cm": ["68i", "66i"]}, {"point": "the products' complex", "molecules": "SiH₃O₂F₃ + Si₃H₈ + 2 H₂O", "free_energy_at_25_C_kJ_per_mol": {"ωB97M-V": -85.5, "PBE0-D3(BJ)": -66.1, "r²SCAN-D4": -84.3, "LC-ωPBE-D3(BJ)": -80.4, "ωB97M-V in C-PCM": -73.1}, "energy_without_thermal_terms_by_ωB97M-V_kJ_per_mol": -133.3, "centre": "Si2", "centre's_charge": 2.02, "centre's_neighbours": [{"atoms": "Si2–Si5", "group": "SiH₂(Si)(Si), which leaves", "length_ang": 4.339, "bond_order": 0, "charge": 0.19}, {"atoms": "Si2–F1", "group": "F", "length_ang": 1.675, "bond_order": 0.52, "charge": -0.64, "hydrogen_bonds_accepted": 0}, {"atoms": "Si2–F3", "group": "F", "length_ang": 1.688, "bond_order": 0.52, "charge": -0.65, "hydrogen_bonds_accepted": 0}, {"atoms": "Si2–F4", "group": "F", "length_ang": 1.635, "bond_order": 0.6, "charge": -0.6, "hydrogen_bonds_accepted": 0}, {"atoms": "Si2–O8", "group": "OH₂", "length_ang": 1.73, "bond_order": 0.55, "charge": -0.72, "hydrogen_bonds_accepted": 0}, {"atoms": "Si2–O11", "group": "OH", "length_ang": 1.653, "bond_order": 0.74, "charge": -0.91, "hydrogen_bonds_accepted": 0}]}], "barrier": {"at_25_C_kJ_per_mol": {"ωB97M-V": 75.6, "PBE0-D3(BJ)": 74.2, "r²SCAN-D4": 69.0, "LC-ωPBE-D3(BJ)": 92.8, "ωB97M-V in C-PCM": 94.6}, "range_over_the_methods_kJ_per_mol": 25.6, "that_range_as_percent_of_ωB97M-V's_barrier": 34, "by_ωB97M-V_it_runs": "from the separate reactants to saddle 4", "its_parts_by_ωB97M-V_kJ_per_mol": {"energy_in_a_vacuum": 89.7, "the_continuum": -60.8, "zero_point_energy": 2.2, "thermal_enthalpy": -0.5, "minus_T_times_entropy": 45.0}, "the_same_rise_by_the_structures'_B3LYP-D4_kJ_per_mol": 98.3}, "rates": [{"celsius": 25, "barrier_by_ωB97M-V_kJ_per_mol": 75.6, "log10_of_the_rate_per_second_in_pure_water": {"ωB97M-V": -0.5, "PBE0-D3(BJ)": -0.2, "r²SCAN-D4": 0.7, "LC-ωPBE-D3(BJ)": -3.5, "ωB97M-V in C-PCM": -3.8}}, {"celsius": 80, "barrier_by_ωB97M-V_kJ_per_mol": 84.7, "log10_of_the_rate_per_second_in_pure_water": {"ωB97M-V": 0.3, "PBE0-D3(BJ)": 0.6, "r²SCAN-D4": 1.3, "LC-ωPBE-D3(BJ)": -2.2, "ωB97M-V in C-PCM": -2.5}}, {"celsius": 160, "barrier_by_ωB97M-V_kJ_per_mol": 98.0, "log10_of_the_rate_per_second_in_pure_water": {"ωB97M-V": 1.1, "PBE0-D3(BJ)": 1.3, "r²SCAN-D4": 1.9, "LC-ωPBE-D3(BJ)": -0.9, "ωB97M-V in C-PCM": -1.2}}], "net_reaction": {"about": "That bond's reaction with the neutral reagent, between separate molecules in the continuum with no explicit water, each at 1 mol/L but for water, which is pure. Against eight measured equilibria, ωB97M-V's net reactions are 28 kJ/mol (109%) too favourable for the four in which HF replaces a borate's OH, and 6 (47%) off on average for the rest.", "smiles": "F[Si](F)(F)[SiH]([SiH3])[SiH3] + O >> O[Si](F)(F)F + [SiH3][SiH2][SiH3]", "free_energy_at_25_C_kJ_per_mol": {"ωB97M-V": -111.4, "PBE0-D3(BJ)": -94.4, "r²SCAN-D4": -109.8, "LC-ωPBE-D3(BJ)": -97.7, "CCSD(T)": -112.3, "ωB97M-V in C-PCM": -116.3}, "energy_without_thermal_terms_by_ωB97M-V_kJ_per_mol": -90.7}, "other_saddles_or_held_points": {"about": "These are the structures' own B3LYP-D4 energies, with no thermal terms, above the reactants' complex. None is on the paths above.", "list": [{"between": ["the products' complex", "an intermediate with the bond broken and a new group on the centre"], "is_a_saddle": true, "energy_kJ_per_mol": 68.4, "changing_bonds_ang": ["Si–H 1.99", "O–H 1.05", "O–H 1.47", "O–H 1.10", "O–H 2.39"]}, {"between": ["the products' complex", "intermediate 1"], "is_a_saddle": true, "energy_kJ_per_mol": 88.6, "changing_bonds_ang": ["Si–Si 3.33", "O–H 1.03", "O–H 1.51"]}, {"between": ["intermediate 1", "an intermediate with the bond broken and a new group on the centre"], "is_a_saddle": true, "energy_kJ_per_mol": 91.0, "changing_bonds_ang": ["Si–Si 3.46"]}]}, "starts_in_the_search": 7891, "series": ["SiF₃ bound to a larger piece of Si or SiGe, in which what changes is the group that leaves", "SiF₃–SiH(SiH₃)₂ with each etchant"], "structures_ang": {"the separate cluster": ["F -1.877 -1.024 -1.741", "Si -0.274 -1.018 -1.811", "F 0.135 -2.561 -1.978", "F 0.072 -0.350 -3.229", "Si 0.701 0.040 0.011", "Si 0.075 -1.179 1.920", "Si -0.079 2.257 0.021", "H 2.165 -0.032 -0.237", "H 0.531 -2.586 1.795", "H -1.403 -1.144 2.047", "H 0.693 -0.558 3.118", "H 0.526 2.979 1.167", "H -1.556 2.243 0.164", "H 0.292 2.932 -1.248"], "the reactants' complex": ["F -1.228 -0.011 -1.747", "Si -2.024 0.299 -0.387", "F -3.562 0.194 -0.884", "F -1.883 1.874 -0.101", "Si -1.746 -1.113 1.434", "Si -0.068 -2.704 1.026", "Si -1.320 0.223 3.316", "O 2.179 1.130 -3.335", "O 0.617 0.589 0.186", "O 2.166 -0.885 -1.476", "O 0.939 2.764 -1.508", "H -3.063 -1.790 1.600", "H 1.238 -2.211 1.528", "H 0.040 -2.987 -0.427", "H -0.418 -3.959 1.739", "H -1.297 -0.630 4.532", "H -0.003 0.893 3.166", "H -2.378 1.255 3.466", "H 1.724 1.788 -2.752", "H 1.588 1.010 -4.094", "H 1.064 0.698 1.039", "H 1.204 -0.005 -0.353", "H 1.698 -1.665 -1.811", "H 2.183 -0.245 -2.231", "H 1.539 3.414 -1.112", "H 0.810 2.075 -0.814"], "saddle 1": ["F 0.444 -1.160 1.307", "Si 1.208 -0.926 -0.098", "F 2.728 -0.431 0.131", "F 1.553 -2.512 -0.386", "Si 0.048 -0.447 -2.059", "Si 1.063 -1.662 -3.792", "Si -2.158 -1.187 -1.738", "O -1.664 1.732 1.260", "O 0.812 1.208 0.530", "O -1.044 1.436 3.902", "O 1.626 1.341 3.220", "H 0.074 1.012 -2.338", "H 0.855 -3.115 -3.566", "H 2.523 -1.388 -3.840", "H 0.463 -1.287 -5.099", "H -2.939 -1.022 -2.991", "H -2.137 -2.624 -1.364", "H -2.822 -0.418 -0.654", "H -0.151 1.429 0.729", "H -2.283 1.045 0.966", "H -0.067 1.382 3.757", "H 1.139 1.901 -0.066", "H -1.290 0.580 4.286", "H -1.556 1.591 2.236", "H 2.096 2.165 3.418", "H 1.479 1.357 2.249"], "intermediate 1": ["F 0.689 -1.690 -0.367", "Si 1.320 -0.252 -1.078", "F 1.836 1.140 -1.904", "F 2.425 -1.158 -1.881", "Si 1.606 0.741 1.019", "Si -0.465 1.777 1.420", "Si 2.055 -0.816 2.712", "O -1.016 2.130 -2.883", "O -0.207 -0.084 -1.893", "O -2.334 -1.301 -1.347", "O -1.599 -2.357 1.026", "H 2.656 1.797 1.001", "H -0.492 2.507 2.716", "H -1.542 0.754 1.439", "H -0.770 2.748 0.334", "H 3.234 -1.655 2.369", "H 0.887 -1.712 2.909", "H 2.338 -0.132 4.003", "H -2.218 -1.725 -0.454", "H -0.979 2.799 -2.179", "H -0.463 2.489 -3.597", "H -0.467 0.808 -2.328", "H -3.043 -0.648 -1.239", "H -1.079 -0.621 -1.648", "H -0.676 -2.222 0.733", "H -1.696 -3.317 1.120"], "saddle 2": ["F -2.717 -0.878 0.423", "Si -1.799 0.001 -0.670", "F -2.316 -0.923 -1.931", "F -2.841 1.267 -0.810", "Si -0.217 0.636 0.944", "Si -0.111 -0.880 2.727", "Si -0.932 2.713 1.773", "O -0.659 0.887 -2.022", "O 1.757 0.127 -2.523", "O 2.507 -1.634 -0.547", "O -0.242 -2.059 -0.780", "H 1.147 0.822 0.378", "H 0.917 -0.454 3.716", "H 0.236 -2.253 2.275", "H -1.420 -0.940 3.430", "H -2.304 2.592 2.335", "H -0.966 3.735 0.692", "H -0.040 3.219 2.853", "H 2.352 0.892 -2.537", "H 3.129 -2.352 -0.741", "H 2.113 -0.470 -1.822", "H 0.297 0.564 -2.188", "H 2.816 -1.242 0.286", "H 0.731 -1.965 -0.675", "H -0.365 -2.373 -1.688", "H -1.072 0.970 -2.899"], "intermediate 2": ["F 1.937 -1.940 -1.334", "Si 1.095 -0.616 -0.739", "F 0.856 -1.293 0.787", "F 1.509 0.378 -2.045", "Si -1.056 -1.207 -1.561", "Si -2.597 -1.409 0.196", "Si -1.915 0.408 -3.027", "O 2.730 0.018 0.018", "O 2.759 0.711 2.509", "O 0.029 1.159 2.660", "O 0.275 1.010 0.018", "H -1.100 -2.509 -2.301", "H -2.245 -2.530 1.114", "H -3.991 -1.655 -0.272", "H -2.628 -0.166 1.015", "H -3.308 0.111 -3.468", "H -1.088 0.535 -4.261", "H -1.941 1.747 -2.376", "H -0.314 1.992 3.021", "H 2.754 0.272 1.006", "H 1.810 0.856 2.725", "H 0.599 1.862 -0.317", "H 0.166 1.085 1.011", "H -0.551 0.465 3.014", "H 3.165 0.726 -0.484", "H 3.050 -0.010 3.090"], "saddle 3": ["F 1.145 2.094 -1.702", "Si 1.006 0.668 -0.891", "F 2.009 -0.197 -1.947", "F 0.194 1.333 0.433", "Si -0.926 -0.433 -1.653", "Si -2.612 -0.457 -0.027", "Si -1.747 0.743 -3.513", "O 2.456 0.761 0.167", "O 0.253 -0.831 3.096", "O 2.342 0.848 2.656", "O 1.088 -1.694 0.567", "H -0.648 -1.829 -2.096", "H -3.068 0.932 0.251", "H -2.142 -1.047 1.255", "H -3.800 -1.238 -0.473", "H -2.969 0.116 -4.089", "H -0.728 0.823 -4.595", "H -2.099 2.135 -3.119", "H 2.162 1.744 2.983", "H 3.224 0.223 -0.091", "H -0.652 -0.481 3.055", "H 0.547 -2.435 0.258", "H 0.743 -1.486 1.462", "H 1.561 0.300 2.922", "H 2.393 0.825 1.222", "H 0.267 -1.418 3.869"], "intermediate 3": ["F 2.821 -1.729 -1.589", "Si 1.738 -0.571 -1.146", "F 0.831 -1.792 -0.295", "F 2.622 0.607 -2.031", "Si 1.949 0.629 0.855", "Si -0.036 1.842 1.167", "Si 2.198 -0.815 2.684", "O -3.140 1.706 -1.265", "O 0.416 -0.395 -2.192", "O -2.069 -0.624 -1.591", "O -1.721 -1.897 0.602", "H 3.075 1.606 0.829", "H -1.172 0.916 1.410", "H -0.366 2.656 -0.036", "H 0.060 2.768 2.329", "H 3.281 -1.808 2.446", "H 0.935 -1.563 2.921", "H 2.530 -0.073 3.931", "H -2.473 0.303 -1.453", "H -3.611 1.997 -2.063", "H -2.478 2.397 -1.099", "H 0.556 0.261 -2.893", "H -1.085 -0.515 -1.858", "H -2.054 -1.127 -0.696", "H -0.754 -1.970 0.446", "H -2.056 -2.808 0.589"], "saddle 4": ["F 2.158 -0.432 -2.876", "Si 1.814 0.287 -1.484", "F 2.957 1.388 -1.384", "F 0.410 0.962 -1.811", "Si 1.042 1.568 1.406", "Si -0.744 2.932 0.718", "Si -0.005 0.639 3.297", "O -0.720 -2.611 -3.264", "O 1.836 -0.968 -0.449", "O -0.343 -2.576 -0.743", "O -2.058 -0.994 0.264", "H 1.915 2.596 2.097", "H -1.866 2.094 0.188", "H -0.371 3.844 -0.407", "H -1.379 3.822 1.742", "H 0.905 -0.234 4.104", "H -1.129 -0.269 2.892", "H -0.626 1.571 4.292", "H -0.469 -3.456 -3.675", "H -0.154 -1.946 -3.691", "H -1.830 -0.816 1.194", "H 1.698 -0.599 0.462", "H -0.494 -2.613 -1.765", "H 0.533 -2.130 -0.603", "H -2.026 -0.123 -0.166", "H -1.053 -1.937 -0.337"], "the products' complex": ["F -1.612 1.938 1.783", "Si -1.709 1.959 0.111", "F -1.629 1.988 -1.575", "F -2.066 3.554 0.131", "Si -0.332 -2.043 -0.849", "Si 2.007 -1.939 -0.682", "Si -1.300 -2.158 1.286", "O -0.035 1.522 0.089", "O 1.406 1.130 2.146", "O 1.389 1.544 -2.026", "O -2.925 0.839 0.137", "H -0.687 -3.283 -1.595", "H 2.637 -1.780 -2.020", "H 2.517 -3.196 -0.071", "H 2.436 -0.802 0.172", "H -0.934 -0.978 2.107", "H -2.780 -2.261 1.213", "H -0.784 -3.376 1.970", "H 1.783 1.953 2.498", "H 2.331 1.384 -1.854", "H 2.172 0.584 1.902", "H 0.528 1.502 -0.771", "H 1.132 0.872 -2.679", "H -3.227 0.552 -0.737", "H -0.853 -0.886 -1.621", "H 0.535 1.379 0.935"]}, "run_times": ["search by a learned potential (OrbMol-v2) plus a model of solvation (26 atoms): 879 s on 32 vCPUs (AMD EPYC).", "convergence of saddles, with the descents to their ends, by B3LYP-D4 in C-PCM water, in PySCF, 11 runs (26 atoms): 538 to 1,925 s each on 8 vCPUs (AMD EPYC, Intel Xeon).", "relaxation of the lowest candidates by B3LYP-D4 in C-PCM water, in PySCF, 8 runs (14 to 26 atoms): 75 to 764 s each on 8 vCPUs (AMD EPYC, Intel Xeon).", "vibrations by B3LYP-D4 in C-PCM water, in PySCF, 11 runs (14 to 26 atoms): 191 to 1,308 s each on 16 vCPUs (AMD EPYC, Intel Xeon).", "def2-TZVPD single points in PySCF, in four functionals in SMD water, and in ωB97M-V also in C-PCM and a vacuum, 19 runs (3 to 26 atoms): 18 to 1,132 s each on 4 vCPUs (AMD EPYC, Intel Xeon).", "search by a learned potential (OrbMol-v2) plus a model of solvation, 3 runs (11 to 14 atoms): 23 to 287 s each on 16 vCPUs (AMD EPYC).", "relaxation of the lowest candidates by B3LYP-D4 in C-PCM water, in PySCF, 4 runs (3 to 12 atoms): 16 to 133 s each on 4 vCPUs (AMD EPYC).", "vibrations by B3LYP-D4 in C-PCM water, in PySCF, 4 runs (3 to 12 atoms): 7 to 235 s each on 4 vCPUs (AMD EPYC, Intel Xeon).", "search by a learned potential (OrbMol-v2) plus a model of solvation, 2 runs (3 to 6 atoms): 10 to 93 s each on 4 vCPUs (AMD EPYC)."]}